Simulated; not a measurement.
{"material": "amorphous Al₄₁Sr₂₃Lu₁₉Hf₁₇ oxynitride with 35% N", "family": "amorphous high-κ oxides", "design": {"base": "Al", "second": "Sr", "second_percent": 23, "third": "Lu", "third_percent": 19, "fourth": "Hf", "fourth_percent": 17, "nitrogen": 35}, "nominal_atomic_percent": {"Al": 18.21, "Hf": 7.55, "Lu": 8.44, "N": 19.45, "O": 36.12, "Sr": 10.22}, "method": "One cell of this glass, which learned potentials quenched from the melt and DFT then relaxed. One cell's values scatter about the glass's. Springs kept the hot anions from pairing. So fast a quench leaves more disorder than a real glass has, and the composition may really crystallise or unmix. VASP then calculated the cells in r²SCAN+rVV10 at one k-point, without spin. A cell counts as relaxed if no force is over 0.15 eV/Å. A learned potential proposes how the ions follow a strain or a field, and directions in which it slides are pinned. That can leave one cell's modulus a fifth too high. The moduli are Voigt's averages, an upper bound. Neighbours are counted within 1.32 times the cation's usual distance to its three nearest anions, and their means are over the cations. The mean bond length averages each kind of bond's median. The formation energy is from the elements' crystals and molecules, whose runs had their own cutoff and k-meshes, with no correction. The electrons' responses are plain r²SCAN's. The spectrum is of independent electrons on a finer mesh, with the empty bands raised by HSE06's shift. Tauc's line is fitted where α is 30,000 to 200,000 per cm, and no gap is given where it ends well below the cells' lowest transitions. The index is at 633 nm, from ε∞ in a finite field, with that spectrum's dispersion.", "check_against_measurements": {"summary": "Against measurements on dense films and bulk glasses of oxides and oxynitrides, this method's mean error, and its root-mean-square error in a change, were: density 1% low and 5% (45 cases); Young's modulus 18% low and 21% (29 cases); index 1% high and 3% (34 cases); dielectric constant κ 3% low and 37% (76 cases); Tauc gap 13% low and 23% (31 cases, and 1 with no value). Over amorphous materials of all sorts, they were 1% high and 2% for 50 bond lengths, and 1% high and 13% for 53 coordination numbers. No formation energy or thermal conductivity was compared.", "properties": {"density": {"bar": "met", "least_change_taken_as_resolved": "12%"}, "Young's modulus": {"bar": "missed, with an error in a change of 21% (23% among films), against a bar of 11% and 64% for predicting no change", "least_change_taken_as_resolved": "26%"}, "refractive index": {"bar": "missed, with an error in a change of 4.1% among films, against a bar of 3.5% and 19% for predicting no change", "least_change_taken_as_resolved": "7%"}, "dielectric constant κ": {"bar": "missed, with an error in a change of 37% (45% among films), against a bar of 15% and 90% for predicting no change", "least_change_taken_as_resolved": "57%"}, "Tauc gap": {"bar": "missed, with an error in a change of 23%, against a bar of 9% and 39% for predicting no change", "least_change_taken_as_resolved": "26%"}, "mean bond length": {"bar": "missed, with an error in a change of 2.7% among films, against a bar of 2% and 22% for predicting no change", "least_change_taken_as_resolved": "4%"}, "mean coordination number": {"bar": "missed, with an error in a change of 13% (15% among films), against a bar of 10% and 69% for predicting no change", "least_change_taken_as_resolved": "17%"}}}, "atoms_in_the_cell": {"Al": 18, "Hf": 7, "Lu": 9, "N": 19, "O": 36, "Sr": 10}, "density_g_per_cm3": 5.993, "youngs_modulus_gpa": 117.789, "mean_coordination": 5.045, "mean_bond_length_angstrom": 2.181, "formation_energy_ev_per_atom": -2.71, "bulk_modulus_gpa": 99.924, "shear_modulus_gpa": 45.18, "failures": [], "structure_from_the_learned_potential": {"cubic_cell_side_angstrom": 11.203, "positions_angstrom": {"Al": [[0.097, 4.686, 6.167], [0.486, 7.877, 6.655], [3.745, 9.286, 5.77], [2.192, 3.888, 3.919], [6.351, 10.555, 6.206], [8.191, 9.236, 10.595], [2.793, 7.775, 8.016], [9.981, 1.889, 6.543], [3.612, 3.074, 1.316], [9.15, 9.148, 7.608], [3.173, 0.25, 0.149], [8.472, 6.597, 9.07], [7.349, 1.677, 4.693], [5.325, 2.234, 7.102], [0.07, 6.084, 4.028], [5.681, 7.304, 3.626], [2.871, 6.713, 4.791], [6.104, 0.056, 10.99]], "Hf": [[7.592, 10.085, 2.656], [10.238, 10.67, 4.941], [3.454, 5.818, 0.912], [7.923, 0.367, 8.58], [5.61, 4.845, 9.957], [2.313, 0.876, 5.549], [1.143, 1.045, 2.425]], "Lu": [[8.926, 7.47, 4.942], [9.836, 2.983, 3.815], [3.258, 4.483, 7.15], [4.204, 10.738, 8.472], [5.599, 7.899, 8.748], [5.022, 8.642, 0.804], [4.72, 0.451, 3.007], [10.329, 3.438, 8.815], [0.649, 5.955, 9.209]], "N": [[10.581, 9.323, 6.413], [2.696, 4.407, 2.211], [6.537, 0.029, 4.389], [9.168, 1.267, 5.059], [1.016, 7.867, 8.438], [1.076, 4.338, 7.759], [6.496, 8.479, 2.485], [0.407, 4.276, 4.313], [10.843, 6.478, 5.819], [2.5, 2.004, 3.868], [3.239, 4.971, 5.113], [9.458, 1.579, 8.224], [3.876, 10.41, 1.42], [6.04, 0.663, 7.585], [6.323, 9.561, 10.247], [10.648, 2.032, 2.118], [9.236, 9.985, 9.244], [5.19, 9.235, 6.886], [4.036, 4.051, 10.984]], "O": [[8.62, 7.48, 7.513], [0.795, 10.974, 4.081], [7.514, 1.035, 10.433], [4.175, 7.89, 4.425], [3.843, 6.353, 8.036], [0.894, 10.661, 1.216], [7.123, 4.497, 11.11], [8.715, 9.917, 0.959], [2.474, 1.771, 0.86], [0.429, 1.183, 6.361], [3.508, 2.093, 6.859], [6.842, 6.025, 8.642], [1.528, 6.984, 3.68], [2.377, 7.937, 6.161], [0.216, 2.807, 10.379], [1.597, 5.967, 11.045], [3.642, 8.754, 9.229], [8.395, 7.485, 10.56], [2.223, 11.17, 9.856], [6.921, 6.501, 4.693], [6.293, 2.779, 5.701], [3.111, 7.775, 1.167], [5.157, 6.109, 2.373], [4.609, 0.807, 10.365], [8.005, 10.204, 6.781], [5.114, 6.677, 10.732], [9.766, 5.432, 9.248], [9.725, 6.384, 3.215], [6.465, 0.195, 1.55], [9.14, 9.392, 3.895], [9.807, 3.686, 6.434], [2.67, 10.491, 6.947], [5.259, 3.752, 8.073], [3.498, 10.599, 4.566], [4.997, 2.439, 2.176], [7.718, 3.022, 3.489]], "Sr": [[10.163, 0.559, 0.035], [5.308, 4.169, 3.796], [2.498, 2.539, 9.589], [0.428, 4.2, 1.105], [7.732, 6.389, 1.416], [7.327, 4.849, 6.601], [2.181, 9.175, 2.895], [0.496, 10.761, 8.227], [7.224, 2.528, 1.167], [1.616, 8.788, 10.84]]}}, "structure_relaxed_by_dft": {"cubic_cell_side_angstrom": 11.169, "positions_angstrom": {"Al": [[0.111, 4.656, 6.16], [0.501, 7.838, 6.634], [3.739, 9.23, 5.744], [2.21, 3.848, 3.908], [6.344, 10.501, 6.181], [8.167, 9.219, 10.562], [2.796, 7.771, 8.004], [9.95, 1.87, 6.528], [3.596, 3.08, 1.276], [9.138, 9.103, 7.579], [3.166, 0.28, 0.134], [8.428, 6.58, 9.031], [7.309, 1.667, 4.683], [5.307, 2.216, 7.086], [0.074, 6.047, 4.039], [5.667, 7.279, 3.616], [2.869, 6.679, 4.762], [6.101, 0.09, 10.942]], "Hf": [[7.562, 10.067, 2.666], [10.219, 10.65, 4.936], [3.449, 5.814, 0.906], [7.907, 0.335, 8.547], [5.601, 4.829, 9.92], [2.306, 0.83, 5.528], [1.14, 1.06, 2.407]], "Lu": [[8.901, 7.464, 4.969], [9.783, 3.016, 3.828], [3.27, 4.458, 7.136], [4.192, 10.723, 8.457], [5.611, 7.882, 8.709], [5.02, 8.633, 0.777], [4.671, 0.47, 2.987], [10.277, 3.446, 8.799], [0.679, 5.928, 9.193]], "N": [[10.559, 9.274, 6.38], [2.679, 4.391, 2.195], [6.51, 0.015, 4.367], [9.116, 1.26, 5.049], [1.016, 7.861, 8.42], [1.085, 4.285, 7.735], [6.479, 8.456, 2.475], [0.437, 4.246, 4.32], [10.809, 6.44, 5.82], [2.546, 1.971, 3.851], [3.253, 4.94, 5.094], [9.473, 1.53, 8.222], [3.83, 10.389, 1.402], [6.041, 0.645, 7.549], [6.314, 9.583, 10.17], [10.607, 2.051, 2.126], [9.237, 9.926, 9.215], [5.185, 9.185, 6.863], [3.997, 4.049, 10.911]], "O": [[8.561, 7.453, 7.464], [0.803, 10.935, 4.05], [7.512, 1.055, 10.388], [4.163, 7.864, 4.402], [3.821, 6.335, 8.041], [0.854, 10.645, 1.209], [7.138, 4.486, 11.061], [8.676, 9.9, 0.954], [2.462, 1.772, 0.849], [0.403, 1.125, 6.306], [3.491, 2.043, 6.862], [6.819, 5.977, 8.587], [1.511, 6.961, 3.668], [2.378, 7.88, 6.142], [0.195, 2.919, 10.417], [1.578, 6.008, 11.059], [3.64, 8.734, 9.233], [8.285, 7.465, 10.52], [2.213, 11.165, 9.815], [6.911, 6.48, 4.675], [6.255, 2.762, 5.682], [3.115, 7.761, 1.181], [5.152, 6.086, 2.365], [4.603, 0.835, 10.336], [8.001, 10.156, 6.75], [5.12, 6.656, 10.707], [9.74, 5.459, 9.231], [9.69, 6.274, 3.207], [6.44, 0.197, 1.532], [9.106, 9.371, 3.886], [9.775, 3.666, 6.416], [2.65, 10.409, 6.917], [5.262, 3.725, 8.061], [3.483, 10.54, 4.546], [4.985, 2.448, 2.122], [7.657, 3.022, 3.485]], "Sr": [[10.121, 0.58, 0.024], [5.299, 4.141, 3.766], [2.438, 2.55, 9.56], [0.356, 4.321, 1.181], [7.719, 6.357, 1.436], [7.308, 4.821, 6.544], [2.161, 9.147, 2.881], [0.492, 10.704, 8.21], [7.208, 2.529, 1.169], [1.624, 8.776, 10.817]]}}, "run_times": ["melt and quench on the learned potential PET-MAD-S 1.6 (with VASP's single points, to correct its pressure), 6 runs (97 to 104 atoms): 8,535 to 11,217 s each on 4 vCPUs (AMD EPYC).", "r²SCAN+rVV10 relaxation in VASP, 6 runs (97 to 104 atoms): 1,278 to 5,784 s each on 16 vCPUs (AMD EPYC, Intel Xeon).", "r²SCAN response to a field in VASP, 4 runs (99 to 104 atoms): 1,609 to 2,867 s each on 16 vCPUs (AMD EPYC, Intel Xeon).", "r²SCAN+rVV10 force constants in VASP, 4 runs (99 to 104 atoms): 974 to 1,330 s each on 16 vCPUs (AMD EPYC).", "r²SCAN+rVV10 elastic constants in VASP, 6 runs (97 to 104 atoms): 1,263 to 3,114 s each on 16 vCPUs (AMD EPYC, Intel Xeon).", "HSE06 levels in VASP, 4 runs (99 to 104 atoms): 453 to 728 s each on 16 vCPUs (AMD EPYC).", "r²SCAN optical spectrum in VASP, 4 runs (99 to 104 atoms): 975 to 1,213 s each on 16 vCPUs (AMD EPYC, Intel Xeon)."]}